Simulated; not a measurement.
{"formula": "MgZr5Zn3", "space_group": "P6_3/mcm", "property": "orbital make-up of the electronic states", "method": {"name": "r²SCAN, with Löwdin's projections of the states", "program": "our DFT code", "known_error": "In our tests on 61 crystals, our DFT code and VASP agreed within 0.05 eV on a centre and 1 point on a share nine times in ten, but another choice of orbitals often changes a share by 10 to 60% of itself, and typically moves a centre by 0.1 eV, or by 0.3 for an early metal's d and 0.7 for a metal's p."}, "notes": ["Our DFT code projects the states on free atoms' orbitals, made orthogonal by Löwdin's method, and our own script averages over energy, so counts and shares are approximate.", "A shell's centre is the mean energy of the middle 80% of its filled states, over all its element's atoms, and its marks are the means around their 10% and 90% points. Its count includes its share of the bonds, so a formally empty shell has one too.", "In our tests against measurement (in arXiv:1505.05245 and arXiv:2007.11150), r²SCAN put the d states of Zn and Cd 1.6 to 3.2 eV too high.", "Energies are from the Fermi level, and states are counted down to −17 eV. A shell may have gaps between its marks, so its centre is a mean and needn't be a level. Weight in a distant band can pull a mark far out, and the centre too.", "Densities of states are of both spins, and are converged to about 5%, except beside narrow peaks and in dips. Those at the Fermi level are averaged over about 0.1 eV, so beside a steep edge they take in its tail.", "The rest of the states lies in shells that aren't named, such as most elements' outer s, or in no orbital, as between the atoms. Most metals' empty p shells aren't projected on, so their neighbours' counts and shares take in part of that weight.", "The remaining notes are on the crystal's structure and ground state.", "r²SCAN can give a metal moments that are too large, or that the real one lacks, and can choose the wrong order."], "values": {"filled_shells": {"Zr 4d": {"electrons_per_atom": 3.4, "centre_eV": -1.39, "lower_mark_eV": -3.9, "upper_mark_eV": -0.4}, "Zn 3d": {"electrons_per_atom": 9.9, "centre_eV": -6.99, "lower_mark_eV": -7.1, "upper_mark_eV": -6.9}}, "states_at_the_fermi_level_per_eV_per_atom": 0.44, "mean_states_per_eV_per_atom_in_ranges_from_the_fermi_level": {"−1.5 to 0 eV": 1.0, "−0.3 to 0 eV": 0.56, "0 to 0.3 eV": 0.53, "0 to 1.5 eV": 0.59}, "shares_at_the_fermi_level_percent": {"Zr 4d": 77, "Zn 3d": 1, "the rest": 22}, "states_at_the_fermi_level_per_eV_per_atom_of_its_element": {"Zr 4d": 0.61, "Zn 3d": 0.012}}, "structure": {"cell": {"a": 8.339, "c": 5.903}, "sites": [["Mg", "2b", 0, 0, 0], ["Zr", "4d", "1/3", "2/3", 0], ["Zr", "6g", 0.3297, 0, 0.25], ["Zn", "6g", 0.6613, 0, 0.25]], "relaxed_in": "r²SCAN", "starting_structure": "a calculated one from the Alexandria database"}, "ground_state": {"method": "r²SCAN", "program": "our DFT code", "energy_above_hull_meV_per_atom": 25, "magnetic_order": "antiferromagnetic"}, "notes_on_the_results": {"notes": ["Within 1.5 eV of the Fermi level the density of states, per eV and atom and averaged over about 0.1 eV, is highest (1.35) at −0.80 eV. It stays above half of that from −1.63 to −0.23 eV, which reaches beyond those 1.5 eV. Within 1.5 eV of the Fermi level it is lowest (0.30) at +0.75 eV."]}, "run_times": {"this_property": ["Our DFT code, r²SCAN single point with density of states (18 atoms, 150 k-points, 891-point k-mesh for the density of states, spin-polarised): 1.7 min on 16 vCPUs (Intel Xeon)."]}}